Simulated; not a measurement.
{"layers_of": "PF3", "formula": "PF3", "series": "Only the coverage changes.", "face": "IrSi(011)", "about": "Part of a network of reactions for the thermal atomic layer deposition of IrSi on itself. The slab was cut from the crystal at rev-vdW-DF2's lattice (a = 5.556, b = 3.295, c = 6.265 Å), and is 7.4 Å thick, with its lowest 50% of atoms held and Si outermost. In rev-vdW-DF2 it had the lowest surface energy, by only 1 to 3%, of 38 endings of 9 low-index faces that aren't polar, each in its smallest cell, at chemical potentials midway between those of the film's equilibria with its two neighbouring solids. In rev-vdW-DF2's tests of this slab with Cl, CO and an adatom, a finer k-mesh than the energies' moved an energy of adsorption by up to 0.03 eV (1.6%), and more held layers by 0.07 eV (4.1%), where the percentages are of those energies' mean size.", "method": "Plane-wave PAW DFT in our DFT code. rev-vdW-DF2 made the structures and vibrations, from starts that learned potentials proposed, and r²SCAN+rVV10, optB88-vdW and RPBE are single points on those structures. optB88-vdW is close kin to rev-vdW-DF2, so their agreement shows little. RPBE has no dispersion, so it binds large fragments too weakly, to the slab and to each other. A star marks what is adsorbed. Energies are electronic, with no zero-point energy unless they say so. PET-MAD ran with D3 dispersion. The slab is Ir48Si48, with its lowest 48 atoms held, in a cell of 1.57 nm² by 25 Å, with a dipole correction. Its k-mesh is 2×2 shifted for structures and 2×2 shifted for energies, which are extrapolated from a Gaussian smearing of 0.2 eV. Each energy had a search for lower electronic states. rev-vdW-DF2's also tested for a magnet, and the other methods have spin only where it found one. Each layer is the lowest that was found with every copy whole and touching the slab, and with no atom of the slab over about 1.8 Å from its site. It has to repeat with the cell, so an order that doesn't fit is missed. Copies may not come within bonding distance, of about 1.25 single bonds, except by metal, Si or B atoms, or as bare P. Nothing here tests a layer against breaking up, or against a compound of the film.", "known_errors": ["Against 9 binding energies of H, O and small molecules on Ru, Rh and Ir, derived from measurements, the mean absolute error was 0.33 eV (29% of the mean size) in rev-vdW-DF2, 0.49 (43%) in r²SCAN+rVV10, 0.33 (29%) in optB88-vdW and 0.29 (25%) in RPBE. In rev-vdW-DF2, all of them were too strong. RPBE's error is mostly that of NH₃ and two alkanes, which it binds too weakly or not at all. In rev-vdW-DF2, 7 differences between them of over 0.2 eV (0.61 on average) were 25% off, and 100% had the right sign. So rev-vdW-DF2 missed our pass mark (0.2 eV and 25%, with differences under 50% off and 85% right in sign). Trends between faces are barely tested. No measured case had a halogen, a precursor or a large ligand, or was on Mo or a compound.", "Against the 7 densest layers seen in vacuum on Ru and Rh, the mean absolute error was 0.10 of a layer (17% of the mean size) in rev-vdW-DF2, 0.14 (23%) in r²SCAN+rVV10, 0.10 (17%) in optB88-vdW and 0.08 (14%) in RPBE. Ours end where one more molecule binds by under 30 kT, partly at assumed temperatures, and Cl's and Br's were 56% and 31% too dense in rev-vdW-DF2, though slow sticking may limit the measured ones. Against 2 measured falls of binding with coverage on Ru, the mean absolute error was 0.18 eV (41% of the mean size) in rev-vdW-DF2, 0.15 (34%) in r²SCAN+rVV10, 0.18 (40%) in optB88-vdW and 0.07 (16%) in RPBE. So rev-vdW-DF2 met our pass mark (20% in the layers, and 0.2 eV and 50% in the falls). No measured case was of a large ligand, or on Mo or a compound.", "For 42 random fragments and faces, a search twice as long from another seed differed by 0.010 eV a copy on average over 216 counts (4% of their mean change with coverage), and 0.24 at worst, where no atom of the slab had moved by over 0.8 Å. Where one had, it was 0.037 eV a copy on average over 69 counts (11% of their mean change with coverage), and 0.23 at worst.", "In 54 random cases with no spin in the narrower cells, VASP's r²SCAN+rVV10 gave the changes in a copy's mean energy with coverage within 0.011 eV of this program's on average (2.4% of their mean size), and 0.05 eV at worst."], "search": "At each count the learned potential PET-MAD began 64 to 96 relaxations, of ordered and random arrangements and of changes to the lowest. Another learned potential also ranked the lowest, with short anneals. DFT relaxed up to 4 of each count, and a lower one may exist.", "reaction": "PF3(g) → PF3*", "how_to_read": "A further copy's energy is the mean for those added since the row before. Structures have z from the clean slab's highest atom. Only the last listed copy vibrates, with everything else still, and it needn't be a typical one.", "clean_face_in_rev-vdW-DF2": {"sides_Å": [[13.18, 0.0], [-5.57, 11.94]], "repeats_of_its_smallest_cell": 4, "work_function_eV": 4.95, "highest_atoms_Å": "Si 3.93 8.14 -1.54; Si -0.75 11.13 -1.54; Si 8.62 5.16 -1.54; Si 0.13 2.17 -1.54; Si 5.28 11.49 -1.54; Si 6.16 2.53 -1.54; Si -3.21 8.50 -1.54; Si 1.47 5.52 -1.54; Ir 6.87 0.32 -0.82; Ir 2.18 3.30 -0.82; Ir 5.99 9.27 -0.82; Ir -2.50 6.29 -0.82; Ir 1.63 7.85 -0.82; Ir -3.06 10.84 -0.82; Ir 6.31 4.87 -0.82; Ir 11.00 1.88 -0.82; Ir 7.51 11.87 -0.60; Ir 8.39 2.92 -0.60; Ir -0.98 8.88 -0.60; Ir 3.71 5.90 -0.60; Ir 3.34 10.33 -0.60; Ir 4.22 1.38 -0.60; Ir 8.02 7.35 -0.60; Ir -0.47 4.36 -0.60; Si 1.00 10.04 0.00; Si 1.89 1.09 0.00; Si 5.69 7.06 0.00; Si 10.38 4.07 0.00; Si 9.12 0.68 0.00; Si 4.43 3.66 0.00; Si 8.24 9.63 0.00; Si -0.25 6.65 0.00"}, "layers": [{"copies": 1, "per_nm²": 0.6, "each_further_copy_eV": {"rev-vdW-DF2": -1.3, "r²SCAN+rVV10": -1.7, "optB88-vdW": -1.26, "RPBE": -0.7, "range": "1.00 eV, 81% of their mean size (0.44 eV without RPBE)", "signs": "agree"}, "in_rev-vdW-DF2": {"copies_by_their_bonds": {"P to 1 Ir": 1}, "bonds_to_the_slab_Å": {"P–Ir": "2.21"}, "mean_bader_charge_e": 0.02, "work_function_eV": 5.04, "largest_move_of_a_slab_atom_Å": 0.35, "the_last_copy's_wavenumbers_cm-1": "43 45 57 192 199 202 342 356 492 804 805 825", "structure_Å": "F 1.56 5.65 2.35; P 2.99 6.11 1.83; F 3.84 5.39 2.96; F 3.00 7.55 2.47"}}, {"copies": 2, "per_nm²": 1.3, "each_further_copy_eV": {"rev-vdW-DF2": -1.32, "r²SCAN+rVV10": -1.68, "optB88-vdW": -1.31, "RPBE": -0.73, "range": "0.95 eV, 75% of their mean size (0.37 eV without RPBE)", "signs": "agree"}, "mean_of_all_copies_eV": {"rev-vdW-DF2": -1.31, "r²SCAN+rVV10": -1.69, "optB88-vdW": -1.28, "RPBE": -0.71}, "in_rev-vdW-DF2": {"copies_by_their_bonds": {"P to 1 Ir": 2}, "bonds_to_the_slab_Å": {"P–Ir": "2.21"}, "to_the_nearest_other_copy_Å": "3.57", "mean_bader_charge_e": 0.03, "work_function_eV": 5.12, "largest_move_of_a_slab_atom_Å": 0.35, "structure_Å": "F 6.22 2.72 2.33; P 7.66 3.15 1.81; F 8.49 2.42 2.95; F 7.69 4.59 2.45; F 1.59 5.59 2.36; P 3.01 6.06 1.85; F 3.87 5.32 2.95; F 3.02 7.49 2.51"}}, {"copies": 3, "per_nm²": 1.9, "each_further_copy_eV": {"rev-vdW-DF2": -1.29, "r²SCAN+rVV10": -1.67, "optB88-vdW": -1.27, "RPBE": -0.68, "range": "0.99 eV, 81% of their mean size (0.40 eV without RPBE)", "signs": "agree"}, "mean_of_all_copies_eV": {"rev-vdW-DF2": -1.31, "r²SCAN+rVV10": -1.68, "optB88-vdW": -1.28, "RPBE": -0.7}, "in_rev-vdW-DF2": {"copies_by_their_bonds": {"P to 1 Ir": 3}, "bonds_to_the_slab_Å": {"P–Ir": "2.21"}, "to_the_nearest_other_copy_Å": "3.61 to 3.63", "mean_bader_charge_e": 0.03, "work_function_eV": 5.18, "largest_move_of_a_slab_atom_Å": 0.35, "structure_Å": "F 6.24 2.66 2.34; P 7.67 3.10 1.82; F 8.51 2.35 2.94; F 7.71 4.53 2.47; F 1.57 5.56 2.34; P 2.99 6.04 1.84; F 3.85 5.30 2.95; F 3.00 7.46 2.51; F 10.91 -0.30 2.32; P 12.34 0.13 1.81; F 13.17 -0.60 2.94; F 12.37 1.57 2.44"}}, {"copies": 4, "per_nm²": 2.5, "each_further_copy_eV": {"rev-vdW-DF2": -1.32, "r²SCAN+rVV10": -1.69, "optB88-vdW": -1.31, "RPBE": -0.7, "range": "0.99 eV, 79% of their mean size (0.38 eV without RPBE)", "signs": "agree"}, "mean_of_all_copies_eV": {"rev-vdW-DF2": -1.31, "r²SCAN+rVV10": -1.69, "optB88-vdW": -1.29, "RPBE": -0.7}, "in_rev-vdW-DF2": {"copies_by_their_bonds": {"P to 1 Ir": 4}, "bonds_to_the_slab_Å": {"P–Ir": "2.21"}, "to_the_nearest_other_copy_Å": "3.65", "mean_bader_charge_e": 0.03, "work_function_eV": 5.24, "largest_move_of_a_slab_atom_Å": 0.33, "structure_Å": "F 10.92 -0.35 2.33; P 12.35 0.09 1.82; F 13.19 -0.65 2.93; F 12.38 1.53 2.47; F 3.82 5.32 2.93; P 2.98 6.06 1.82; F 3.01 7.50 2.47; F 1.55 5.62 2.33; F -0.87 8.30 2.93; P -1.71 9.05 1.82; F -1.67 10.48 2.47; F -3.14 8.61 2.33; F 6.23 2.64 2.33; P 7.66 3.08 1.82; F 8.51 2.33 2.93; F 7.70 4.51 2.47"}}, {"copies": 5, "per_nm²": 3.2, "each_further_copy_eV": {"rev-vdW-DF2": -0.94, "r²SCAN+rVV10": -1.33, "optB88-vdW": -0.98, "RPBE": -0.17, "range": "1.16 eV, 136% of their mean size (0.39 eV without RPBE)", "signs": "agree"}, "mean_of_all_copies_eV": {"rev-vdW-DF2": -1.24, "r²SCAN+rVV10": -1.61, "optB88-vdW": -1.23, "RPBE": -0.6}, "in_rev-vdW-DF2": {"copies_by_their_bonds": {"P to 1 Ir": 5}, "bonds_to_the_slab_Å": {"P–Ir": "2.20 to 2.22"}, "to_the_nearest_other_copy_Å": "2.72 to 3.41", "mean_bader_charge_e": 0.04, "work_function_eV": 5.26, "largest_move_of_a_slab_atom_Å": 0.39, "the_last_copy's_wavenumbers_cm-1": "65 67 92 195 202 205 350 365 492 809 819 824", "structure_Å": "F 10.88 -0.28 2.32; P 12.32 0.15 1.82; F 13.14 -0.58 2.96; F 12.35 1.60 2.45; F 3.76 5.33 2.96; P 2.94 6.08 1.84; F 2.97 7.51 2.48; F 1.50 5.64 2.33; F -0.88 8.47 2.95; P -1.58 9.30 1.81; F -1.21 10.74 2.35; F -3.05 9.25 2.41; F 6.28 3.09 2.42; P 7.68 2.61 1.87; F 7.62 1.16 2.51; F 8.60 3.25 2.98; F 7.80 7.94 2.94; P 8.23 6.80 1.93; F 7.36 5.65 2.57; F 9.61 6.42 2.60"}}, {"copies": 6, "per_nm²": 3.8, "each_further_copy_eV": {"rev-vdW-DF2": -0.97, "r²SCAN+rVV10": -1.38, "optB88-vdW": -1.03, "RPBE": -0.16, "range": "1.22 eV, 138% of their mean size (0.41 eV without RPBE)", "signs": "agree"}, "mean_of_all_copies_eV": {"rev-vdW-DF2": -1.19, "r²SCAN+rVV10": -1.57, "optB88-vdW": -1.19, "RPBE": -0.52}, "in_rev-vdW-DF2": {"copies_by_their_bonds": {"P to 1 Ir": 6}, "bonds_to_the_slab_Å": {"P–Ir": "2.20 to 2.22"}, "to_the_nearest_other_copy_Å": "2.70 to 2.74", "mean_bader_charge_e": 0.04, "work_function_eV": 5.29, "largest_move_of_a_slab_atom_Å": 0.43, "the_last_copy's_wavenumbers_cm-1": "42 64 82 188 205 209 347 357 495 794 814 822", "structure_Å": "F 2.17 8.74 2.50; P 3.43 9.48 1.89; F 4.50 8.44 2.41; F 3.59 10.56 3.03; F -0.81 4.27 3.01; P 0.22 3.98 1.85; F 0.79 2.62 2.43; F 1.38 4.91 2.36; F 6.24 3.16 2.44; P 7.62 2.59 1.90; F 7.44 1.14 2.50; F 8.55 3.15 3.04; F 7.46 5.61 2.57; P 8.25 6.81 1.91; F 9.66 6.51 2.56; F 7.77 7.92 2.93; F 8.15 11.92 2.93; P 6.94 11.83 1.91; F 6.02 12.93 2.57; F 6.25 10.57 2.56; F -3.16 9.38 2.37; P -1.68 9.41 1.82; F -1.02 8.60 3.01; F -1.30 10.85 2.32"}}, {"copies": 7, "per_nm²": 4.4, "each_further_copy_eV": {"rev-vdW-DF2": -0.88, "r²SCAN+rVV10": -1.35, "optB88-vdW": -0.91, "RPBE": 0.01, "range": "1.36 eV, 173% of their mean size (0.47 eV without RPBE)", "signs": "too near zero to tell"}, "mean_of_all_copies_eV": {"rev-vdW-DF2": -1.15, "r²SCAN+rVV10": -1.54, "optB88-vdW": -1.15, "RPBE": -0.45}, "in_rev-vdW-DF2": {"copies_by_their_bonds": {"P to 1 Ir": 7}, "bonds_to_the_slab_Å": {"P–Ir": "2.20 to 2.22"}, "to_the_nearest_other_copy_Å": "2.71 to 2.77", "mean_bader_charge_e": 0.05, "work_function_eV": 5.32, "largest_move_of_a_slab_atom_Å": 0.44, "the_last_copy's_wavenumbers_cm-1": "44 66 85 187 204 208 347 357 494 791 816 824", "structure_Å": "F 2.09 9.43 2.69; P 3.44 9.79 1.92; F 4.34 8.66 2.55; F 3.86 10.97 2.88; F -1.74 3.51 2.71; P -0.40 3.85 1.94; F 0.49 2.72 2.58; F 0.04 5.04 2.88; F 4.48 5.92 2.88; P 3.23 5.72 1.94; F 2.24 6.69 2.67; F 2.74 4.37 2.59; F 6.19 3.23 2.40; P 7.52 2.56 1.88; F 7.18 1.10 2.39; F 8.47 2.96 3.06; F 7.66 5.50 2.55; P 8.34 6.77 1.90; F 9.79 6.55 2.50; F 7.83 7.81 2.97; F 8.26 11.94 2.88; P 7.02 11.73 1.92; F 6.01 12.71 2.63; F 6.52 10.39 2.58; F -3.15 9.39 2.37; P -1.66 9.38 1.82; F -1.02 8.55 3.00; F -1.26 10.81 2.33"}}, {"copies": 8, "per_nm²": 5.1, "each_further_copy_eV": {"rev-vdW-DF2": -0.76, "r²SCAN+rVV10": -1.33, "optB88-vdW": -0.77, "RPBE": 0.32, "range": "1.65 eV, 208% of their mean size (0.57 eV without RPBE)", "signs": "differ, but only by RPBE's"}, "mean_of_all_copies_eV": {"rev-vdW-DF2": -1.1, "r²SCAN+rVV10": -1.52, "optB88-vdW": -1.11, "RPBE": -0.35}, "in_rev-vdW-DF2": {"copies_by_their_bonds": {"P to 1 Ir": 8}, "bonds_to_the_slab_Å": {"P–Ir": "2.21"}, "to_the_nearest_other_copy_Å": "2.67", "mean_bader_charge_e": 0.06, "work_function_eV": 5.34, "largest_move_of_a_slab_atom_Å": 0.39, "the_last_copy's_wavenumbers_cm-1": "76 96 118 195 201 207 357 369 494 812 827 835", "structure_Å": "F 2.05 9.32 2.66; P 3.40 9.71 1.91; F 4.30 8.55 2.50; F 3.82 10.84 2.93; F -1.75 3.35 2.66; P -0.41 3.74 1.91; F 0.49 2.58 2.50; F 0.01 4.87 2.93; F 5.59 0.20 2.60; P 4.28 0.75 1.91; F 3.26 -0.29 2.52; F 3.97 1.91 2.94; F 7.06 5.68 2.52; P 8.08 6.72 1.91; F 9.39 6.17 2.60; F 7.77 7.88 2.94; F -3.00 9.00 2.50; P -1.57 8.68 1.91; F -1.35 7.29 2.66; F -0.72 9.53 2.93; F 6.37 3.03 2.50; P 7.80 2.71 1.91; F 8.02 1.33 2.66; F 8.65 3.56 2.92; F 8.10 11.87 2.94; P 6.92 11.66 1.91; F 5.87 12.61 2.60; F 6.40 10.30 2.52; F 2.60 4.33 2.52; P 3.12 5.69 1.91; F 4.30 5.90 2.94; F 2.06 6.64 2.59"}}, {"copies": 9, "per_nm²": 5.7, "mean_of_all_copies_eV": {"rev-vdW-DF2": -0.8, "r²SCAN+rVV10": -1.21, "optB88-vdW": -0.82, "RPBE": 0.03}, "in_rev-vdW-DF2": {"copies_by_their_bonds": {"P to 1 Ir": 8, "P to 2 Ir": 1}, "bonds_to_the_slab_Å": {"P–Ir": "2.19 to 2.40"}, "to_the_nearest_other_copy_Å": "2.39 to 2.57", "mean_bader_charge_e": 0.04, "work_function_eV": 5.44, "largest_move_of_a_slab_atom_Å": 1.19, "the_last_copy_is_bonded": "P to 2 Ir", "the_last_copy's_wavenumbers_cm-1": "112 132 188 205 241 246 362 429 522 594 736 788", "structure_Å": "F 1.07 10.60 2.91; P 2.60 10.49 2.65; F 2.89 9.36 3.70; F 3.08 11.70 3.53; F 0.80 1.62 2.31; P -0.28 0.51 1.99; F -1.52 1.25 2.62; F 0.09 -0.42 3.20; F 6.64 6.22 2.48; P 8.02 6.64 1.84; F 8.82 5.33 2.22; F 8.51 7.49 3.06; F 2.18 4.60 2.40; P 3.06 5.79 1.86; F 4.18 5.66 2.95; F 2.26 6.98 2.51; F -3.27 9.45 2.16; P -1.87 8.78 1.80; F -2.19 7.38 2.45; F -1.09 9.38 3.02; F 6.54 3.59 2.44; P 7.67 2.69 1.81; F 7.07 1.32 2.27; F 8.74 2.82 2.96; F -2.08 4.35 2.74; P -0.60 4.38 2.17; F 0.02 3.60 3.39; F -0.20 5.82 2.72; F 5.00 0.51 3.18; P 4.00 0.96 2.06; F 2.83 0.00 2.54; F 3.53 2.28 2.80; F 6.87 9.19 2.16; P 5.33 9.50 1.60; F 5.28 10.60 2.78; F 4.82 8.20 2.37"}}, {"copies": 10, "per_nm²": 6.4, "mean_of_all_copies_eV": {"rev-vdW-DF2": -0.6, "r²SCAN+rVV10": -1.03, "optB88-vdW": -0.64, "RPBE": 0.3}, "in_rev-vdW-DF2": {"copies_by_their_bonds": {"P to 1 Ir": 8, "P to 2 Ir": 2}, "bonds_to_the_slab_Å": {"P–Ir": "2.20 to 2.40"}, "to_the_nearest_other_copy_Å": "2.36 to 2.51", "mean_bader_charge_e": 0.03, "work_function_eV": 5.49, "largest_move_of_a_slab_atom_Å": 1.42, "the_last_copy_is_bonded": "P to 1 Ir", "the_last_copy's_wavenumbers_cm-1": "102 139 161 191 205 225 367 393 504 818 823 854", "structure_Å": "F 5.06 1.43 3.06; P 4.07 0.97 1.94; F 3.84 -0.47 2.51; F 2.80 1.67 2.58; F 6.23 3.36 2.09; P 7.68 2.82 1.79; F 7.55 1.40 2.47; F 8.37 3.49 3.02; F 12.57 2.11 2.75; P 11.53 1.55 1.65; F 10.50 0.75 2.54; F 10.62 2.95 2.04; F 3.58 4.06 2.71; P 3.63 5.55 2.19; F 4.94 5.91 2.98; F 2.65 6.18 3.25; F -1.17 4.73 3.21; P -0.08 4.70 2.09; F 1.06 4.01 2.91; F 0.39 6.22 2.33; F -4.00 11.79 3.67; P -5.31 11.34 2.95; F -6.29 11.86 4.05; F -5.28 9.85 3.41; F 7.20 5.69 2.36; P 8.34 6.56 1.73; F 9.50 5.49 1.99; F 8.63 7.43 2.99; F 1.91 9.16 3.34; P 2.26 10.47 2.56; F 0.85 11.14 2.66; F 2.95 11.24 3.74; F 6.23 8.28 2.30; P 5.01 9.21 1.71; F 5.21 10.20 2.93; F 4.00 8.17 2.39; F -0.74 9.13 2.99; P -1.69 8.70 1.81; F -3.02 9.37 2.32; F -1.99 7.27 2.40"}}], "denser_layers": "With 11 copies PET-MAD's relaxations left no such layer: a copy broke up (12 starts); a copy rose out of contact with the slab (10 starts); two copies came within bonding distance (10 starts). DFT didn't try that count. Beyond 8 in the cell further copies are unbound against PF3(g) in every method, so those rows are forced packings. A real layer may saturate well before that, or take up more by rebuilding the face further.", "unevenness": "In rev-vdW-DF2 these counts lie above patches of a thinner and a denser layer: 9 (0.23 eV a cell). Either the copies gather into islands, or the denser layer rebuilds the face, or the cell or the search missed a lower arrangement.", "lower_structures": ["In rev-vdW-DF2, with 9 in the cell, a start in which a copy broke up ended 2.01 eV a cell lower, so that layer is at best metastable.", "In rev-vdW-DF2, with 10 in the cell, a start in which a copy broke up ended 1.41 eV a cell lower, so that layer is at best metastable."], "whether_the_methods_agree_on_further_copies": {"margin_eV": 0.05, "on_each_member's_sign": {"agree": 6, "disagree": 1, "too_close_to_tell": 1}, "on_each_pair's_order": {"agree": 16, "disagree": 0, "too_close_to_tell": 12}}, "doubts": ["Some of these results are doubtful; see the notes after them."], "notes_on_the_results": {"doubts": ["With 9, 10 in the cell, atoms of the slab move by up to 1.4 Å, which the listed structures don't show. So those energies include a lifting of atoms or a rebuilding of the face, which wasn't searched for itself. They can lie several eV a cell above the lowest, so no further copy's energy is listed between such a row and the next."]}, "run_times": ["a search for a fragment's layers with the learned potential PET-MAD (144 atoms): 4,819 s on 16 vCPUs (AMD EPYC).", "anneals by molecular dynamics, and relaxations with a learned potential, and not DFT, 10 runs (100 to 136 atoms): 102 to 154 s each on one shared H100.", "relaxations with a learned potential, and not DFT, 10 runs (100 to 136 atoms): 1 to 3 s each on one shared H100.", "rev-vdW-DF2 relaxation of a slab in our DFT code, 38 runs (96 to 136 atoms): 55 to 864 s each on 16 vCPUs (AMD EPYC, Intel Xeon).", "rev-vdW-DF2 single point on a slab in our DFT code, with a search for lower electronic states, 12 runs (96 to 136 atoms): 29 to 531 s each on 16 vCPUs (AMD EPYC).", "r²SCAN+rVV10 single point on a slab in our DFT code, with a search for lower electronic states, 11 runs (96 to 136 atoms): 116 to 324 s each on 16 vCPUs (AMD EPYC).", "optB88-vdW single point on a slab in our DFT code, with a search for lower electronic states, 11 runs (96 to 136 atoms): 31 to 77 s each on 16 vCPUs (AMD EPYC).", "RPBE single point on a slab in our DFT code, with a search for lower electronic states, 11 runs (96 to 136 atoms): 21 to 56 s each on 16 vCPUs (AMD EPYC).", "rev-vdW-DF2 force constants of an adsorbate by finite differences in our DFT code, 10 runs (100 to 136 atoms): 630 to 969 s each on 16 vCPUs (AMD EPYC)."]}